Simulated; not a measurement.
{"formula": "HfTiMnFe", "space_group": "F-43m", "property": "plasma frequency and Fermi velocity", "method": {"name": "r²SCAN", "program": "The DFT code and BoltzTraP2 26.3.1", "known_error": "In our tests on 28 metals, its plasma frequencies missed the measured ones by 13% in the median and were mostly too high, most of all in the magnets Fe and FeSn, at 1.7 and 2.6 times the measured."}, "notes": ["BoltzTraP2 interpolated the bands from 120 irreducible k-points. The sums over the Fermi surface are at 300 K, without spin–orbit coupling. The plasma frequency is Drude's, unscreened. All electrons are taken to have one mean free path λ, which isn't calculated. Correlations that make electrons heavier are left out.", "These are the figures of the magnetic order that is given, and can change much with that order.", "The remaining notes are on the crystal's structure and ground state.", "r²SCAN puts the magnetic metals Cr, Fe and Co too low in energy beside many of their compounds, so one that has been made can seem unstable, most of all where that element is among its competing phases.", "r²SCAN can give a metal moments that are too large, or that the real one lacks, and can choose the wrong order."], "structure": {"cell": {"a": 6.313}, "sites": [["Hf", "4a", 0, 0, 0], ["Ti", "4b", 0.5, 0.5, 0.5], ["Mn", "4c", 0.25, 0.25, 0.25], ["Fe", "4d", 0.75, 0.75, 0.75]], "relaxed_in": "r²SCAN", "starting_structure": "a calculated one from the Alexandria database"}, "values": {"plasma_frequency_eV": 5.71, "rms_fermi_velocity_1e5_m_per_s": 4.6, "resistivity_times_mean_free_path_1e-16_ohm_m2": 7.46, "spin_polarisation_of_current_percent": 27}, "ground_state": {"method": "r²SCAN", "program": "dft", "energy_above_hull_meV_per_atom": 101, "magnetic_order": "ferrimagnetic"}, "notes_on_the_results": {"notes": ["The mean plasma frequency is 4.54 eV for the majority spin and 3.45 eV for the minority spin, which add in squares. In these sums the two spins have 0.29 and 0.63 states per eV and atom, with root-mean-square velocities of 6.50 and 3.37 × 10⁵ m/s. With one relaxation time, the current's spin polarisation is 27%, in favour of the majority spin."]}, "run_times": {"this_property": ["r²SCAN single point with band energies, 2 runs (4 atoms, 15×15×15 k-mesh, spin-polarised): 46 s (bands at 56 k-points) and 51 s (bands at 120 k-points) on 4 vCPUs (Intel Xeon).", "r²SCAN single point with band energies (4 atoms, 15×15×15 k-mesh, bands at 320 k-points, spin-polarised): 15 s on 16 vCPUs (AMD EPYC).", "BoltzTraP2, band interpolation and Boltzmann transport, 2 runs (4 atoms, 8 bands): 14 s (56 irreducible k-points) and 14 s (120 irreducible k-points) on 4 vCPUs (Intel Xeon).", "Together these used 12 vCPU-minutes."]}}